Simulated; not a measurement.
{"formula": "Ba3ZrSn2O9", "space_group": "P-3m1", "property": "relaxed structure and formation energy", "method": {"name": "r²SCAN", "program": "dft", "known_error": "On oxides and halides in our tests, it missed measured formation enthalpies by 0.07 eV per atom and volumes by 1% on average. Its competing phases and elements may have used any of our builds. Put on one zero, their energies agreed within 0.13 meV per atom in nine of ten, but about one magnetic run in fifty ended in another state."}, "notes": ["A learned potential took the relaxation's first steps, and DFT finished it. No distortion of lower symmetry was looked for, except any that an order of spins or orbitals brings, so the crystal may be unstable against one.", "The values with spin–orbit coupling rest on a further run, with no atom moved. All the others leave it out.", "The hull is built from a list of measured and predicted phases of these elements, in the same method. Most of those were relaxed by a learned potential and then loosely by DFT, which in a few left the potential's cell as it was.", "In our tests the cohesive energies of 22 transition metals missed by 0.4 eV per atom on average, and a compound carries its elements' errors in proportion.", "A label such as Ba1 counts that element's sites, in the structure's order.", "Our list of phases has no other structure of this formula, so none was compared.", "The gap in r²SCAN is typically 20 to 30% too narrow, by our tests."], "values": {"formation_energy_eV_per_atom": -2.859, "energy_above_hull_meV_per_atom": 0, "cohesive_energy_eV_per_atom": 5.79, "band_gap_eV": 3.52, "gap_is_direct": false, "least_direct_gap_eV": 3.77, "density_g_per_cm3": 6.83, "volume_Å3_per_atom": 14.34, "magnetic_order": "none", "formation_energy_with_spin_orbit_eV_per_atom": -2.856, "band_gap_with_spin_orbit_eV": 3.52, "least_direct_gap_with_spin_orbit_eV": 3.77, "dimensions_of_bonding": 3, "is_polar": false, "nearest_neighbours_Å": {"Sn–O": 2.06, "Zr–O": 2.09, "Ba–O": 2.92}, "neighbours": {"Ba1": "12 O (6 at 2.93 and 6 at 2.94 Å) [BaO₁₂ cuboctahedron]", "Ba2": "12 O (3 at 2.92, 6 at 2.94 and 3 at 2.96 Å) [BaO₁₂ cuboctahedron]", "Zr": "6 O at 2.09 Å [ZrO₆ octahedron]", "Sn": "6 O (3 at 2.06 and 3 at 2.07 Å) [SnO₆ octahedron]", "O1": "2 Sn at 2.07 Å (180° apart) and 4 Ba (2 at 2.92 and 2 at 2.94 Å)", "O2": "1 Sn at 2.06 Å, 1 Zr at 2.09 Å (Sn–O–Zr 180°) and 4 Ba (1 at 2.93, 2 at 2.94 and 1 at 2.96 Å)"}, "shortest_distances_of_other_pairs_Å": {"Ba–Sn": 3.57, "Ba–Zr": 3.6}, "lowest_mixture_of_other_formulas": [{"formula": "Ba2ZrSnO6", "space_group": "Fm-3m", "share_of_atoms": 0.667, "formation_energy_eV_per_atom": -3.055, "structure_is_from": "the Materials Project"}, {"formula": "BaSnO3", "space_group": "Pm-3m", "share_of_atoms": 0.333, "formation_energy_eV_per_atom": -2.463, "structure_is_from": "the Materials Project"}], "energy_above_that_mixture_meV_per_atom": -2}, "structure": {"cell": {"a": 5.875, "c": 7.197}, "sites": [["Ba", "1a", 0, 0, 0], ["Ba", "2d", "1/3", "2/3", 0.3302], ["Zr", "1b", 0, 0, 0.5], ["Sn", "2d", "1/3", "2/3", 0.8339], ["O", "3e", 0.5, 0, 0], ["O", "6i", 0.1677, 0.8323, 0.6683]], "relaxed_in": "r²SCAN", "before_relaxation": {"source": "a calculated one from the Alexandria database", "space_group": "P-3m1", "cell": {"a": 5.952, "c": 7.291}, "sites": [["Ba", "1a", 0, 0, 0], ["Ba", "2d", "1/3", "2/3", 0.3296], ["Zr", "1b", 0, 0, 0.5], ["Sn", "2d", "1/3", "2/3", 0.8333], ["O", "3e", 0.5, 0, 0], ["O", "6i", 0.1676, 0.8324, 0.668]]}}, "notes_on_the_results": {"notes": ["Through its 12 O, Ba1 shares faces with 6 Ba, 2 Zr and 6 Sn, and corners with 12 Ba. Through its 12 O, Ba2 shares faces with 6 Ba, 3 Zr and 5 Sn, and corners with 12 Ba. Through its 6 O, Zr shares faces with 8 Ba, and corners with 6 Sn. Through its 6 O, Sn shares faces with 8 Ba, and corners with 3 Zr and 3 Sn (Sn–O–Sn 180°).", "The formation energy is relative to bcc Ba, ω-Zr (lower in r²SCAN than its usual form), grey Sn and O₂ molecules.", "The relaxed crystal is itself among the listed phases, one from Alexandria.", "No moments survive from a start with parallel spins.", "The band gap is indirect, from A to Γ. The least direct gap lies at Γ."]}, "run_times": {"relaxation_and_ground_state": ["The learned potential PET-MAD, first guess at the structure, which DFT may not use (15 atoms): 9 s on 4 vCPUs (AMD EPYC).", "r²SCAN single point, 3 runs (15 atoms): from 8 s (36 k-points) to 13 s (4×4×4 k-mesh, spin-polarised) on 4 vCPUs (AMD EPYC), summing to 31 s.", "r²SCAN relaxation (15 atoms, 4×4×4 k-mesh, 5 steps): 12 s on 4 vCPUs (AMD EPYC).", "r²SCAN single point with band energies, 3 runs (15 atoms, 4×4×4 k-mesh): from 8 s (bands at 6 k-points) to 15 s (bands at 39 k-points) on 4 vCPUs (AMD EPYC), summing to 32 s.", "r²SCAN+SOC single point with band energies (15 atoms, 36 k-points, bands at 8 k-points): 9 s on 16 vCPUs (AMD EPYC).", "Together these used 8.0 vCPU-minutes."]}}